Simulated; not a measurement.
{"formula": "LaRhSn5", "space_group": "P4/mmm", "property": "Mössbauer parameters", "of": {"nucleus": "119Sn"}, "method": {"name": "r²SCAN", "program": "dft", "known_error": "In our tests its isomer shifts missed 27 measured ones by 0.12 mm/s on average, and its splittings were typically a quarter off, and too large for tin(II)."}, "notes": ["The parameters are for atoms at rest. Velocities are for the γ ray of 23.87 keV. The splitting has the sign of eQVzz, for the excited level's tabulated quadrupole moment Q of −132 mb (Stone, IAEA, INDC(NDS)-0833, 2021). A site's number counts its element's sites in the structure's order.", "The isomer shift is against CaSnO₃ or SnO₂, from the density at the nucleus by a straight line that is fitted to the measured shifts of 27 sites. How well it ranks similar crystals hasn't been tested.", "Spin–orbit coupling is left out, which can move the gradients at and beside Sn. In our tests it moved some heavy elements' by next to nothing, and Bi's in Bi₂Se₃ by over half.", "The remaining notes are on the crystal's structure and ground state.", "r²SCAN puts grey tin, the reference for Sn, about 0.1 eV per atom too far below white tin, the metal (against the real difference in Mehl et al., arXiv:2010.07168). So a metal's formation energy can be about 0.1 eV too high for each Sn atom, as our fit to measured intermetallics also finds, with a wide scatter. That changes its energy above the hull only where elemental Sn is a competing phase."], "structure": {"cell": {"a": 4.71, "c": 7.824}, "sites": [["La", "1a", 0, 0, 0], ["Rh", "1b", 0, 0, 0.5], ["Sn", "1c", 0.5, 0.5, 0], ["Sn", "4i", 0, 0.5, 0.3083]], "relaxed_in": "r²SCAN", "starting_structure": "a calculated one from the Alexandria database"}, "values": {"sites": {"Sn1": {"isomer_shift_mm_per_s": 2.63, "quadrupole_splitting_mm_per_s": -1.62, "Vzz_1e21_V_per_m2": 19.6, "asymmetry": 0, "Vzz_axis": "along c"}, "Sn2": {"isomer_shift_mm_per_s": 2.21, "quadrupole_splitting_mm_per_s": -1.34, "Vzz_1e21_V_per_m2": 16.1, "asymmetry": 0.13, "Vzz_axis": "at right angles to c"}}, "mean_isomer_shift_mm_per_s": 2.29}, "ground_state": {"method": "r²SCAN", "program": "dft", "energy_above_hull_meV_per_atom": 79, "magnetic_order": "none"}, "notes_on_the_results": {"notes": ["By Löwdin's projections, Sn1's valence shell holds 1.54 s and 2.49 p electrons, of which the p orbital along the axis of Vzz holds 0.70 electrons, and the two across it 0.89 each on average; Sn2's valence shell holds 1.46 s and 2.53 p electrons, of which the p orbital along the axis of Vzz holds 0.75 electrons, and the two across it 0.89 each on average. These counts move charge from anions to cations, so they compare only between sites with like neighbours, and to about 0.03 electron. In our tests an imbalance of under 0.2 electron followed the gradient poorly. In a few test crystals an s electron was worth about +3.6 mm/s of shift, and a p electron −0.4."]}, "run_times": {"this_property": ["r²SCAN single point with electric field gradients (7 atoms, 2,268 k-points): 13 s on 16 vCPUs (AMD EPYC).", "r²SCAN single point with electric field gradients (7 atoms, 1,152 k-points): 22 s on 4 vCPUs (AMD EPYC).", "r²SCAN single point (7 atoms, 512 k-points): 17 s on 4 vCPUs (AMD EPYC).", "Together these used 6.1 vCPU-minutes."]}}